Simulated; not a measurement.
{"series": "Guests making the same hops into vacancies of amorphous TiN, in which only the guest changes", "guest": "Rh", "host": "amorphous TiN", "what": "One Rh atom on a site of Ti, hopping into a vacancy of that site's element beside it. A real glass needn't diffuse by vacancies, which can close up, above all when it's warm.", "method": "Plane-wave PAW DFT in our DFT code, in neutral cells at the host's own lattice, with a Gaussian smearing of 0.1 eV and no vibrational terms. r²SCAN relaxed the atoms to about 0.025 eV/Å, and ran climbing-image elastic bands to 0.06, at the one k-point (¼, ¼, ¼) and without the program's default test that a top has only one unstable direction. Its energies are single points with a search for lower electronic states, on a shifted 2×2×2 mesh, with a smooth cutoff centred on 510 eV, and are extrapolated to no smearing. PBEsol and RPBE have the same structures, scaled to the host's volume in that functional, with no relaxation or search of their own, so a very low barrier can come out negative. They start from r²SCAN's state, or for a foreign guest from V to Ni afresh, with a moment on it.", "search": "The learned potential PET-MAD-S 1.6 tried 16 random vacancies, each with up to three of its nearest like atoms. 15 stayed open at both ends of a hop with a barrier, and each took its easiest such hop. r²SCAN ran 8 of them for the host's own atom, and these are among those that it confirmed. So they aren't a fair sample of all its sites, and probably favour that atom over a guest. A guest starts from that atom's band. The potential also relaxed three bowed paths for it, and r²SCAN ran the lowest that went another way, if that was about as low. Other neighbours' hops, and the vacancy's way back round the guest, weren't tried.", "definitions": "The substitution energy is that of exchanging a host atom for the guest, with both elements as reservoirs. It and the binding count from any lower state to which the host relaxed once its atom was put back (host_settled_by_eV). A vacancy's formation energy is against its own element too. The binding is positive where the guest makes the vacancy cheaper to form. The barrier is the path's top over its start. The activation over the host's own atom is the guest's barrier, less that atom's on the same hop and less the binding. An element's reference is its crystal, relaxed in each functional: face-centred cubic Rh; hexagonal close-packed Ti. A rate is (kT/h) exp(−barrier/kT), with that prefactor assumed, for a guest that is already at the start. It ignores the hop back, and so is no rate of diffusion. Neighbours lie within 0.45 Å of the sum of the two covalent radii. Charges and volumes are Bader's, and are null where the program warned of unstable basins at or beside the guest, and for Be, whose charges proved erratic. Moments are Hirshfeld's, and in a host that is otherwise no magnet a small one on the cell alone may be an artefact. atoms_near lists those within 3.6 Å of the guest, by their x, y and z from it in Å. band is at the one k-point, and gives each image's distance of the guest from its start in Å, and its energy in eV. Of the other bands, an unfinished one was usually stopped as too high, so its top is no saddle, and one to no well ends under 0.05 eV below its top. band's_warnings are the program's own codes. estimated_change_at_a_relaxed_volume_eV comes from the pressures and the bulk modulus, and isn't included in any value.", "lab_check": "This sort of host hasn't been checked. In metallic glasses, changes between guests in the main method's mean activation over the host's own atom missed those in measured activation energies of diffusion by 105% of their size.", "known_errors": "Sites differ, and one guest's barriers in one host scatter by a median 60% of their mean. A missed path leaves a barrier too high. Twice as many bowed paths from another seed moved 48 barriers by a mean of 0.000 eV (0.0% of their mean size). Going from the one k-point to the mesh moved 1309 barriers of voids and vacancies by a mean of 0.05 eV (5% of their mean size), and a 3×3×3 mesh then moved 16 voids' barriers by a mean of 0.02 eV (1% of their mean size). VASP's r²SCAN, on the same structures, differed from 23 barriers by a mean of 0.005 eV (0.5% of their mean size). The test of a top's order left 13 voids' barriers unchanged, 12 of them in metallic glasses. Three more, in trial cells of nitrides, gave no comparison, as the repeat found a lower start. No larger cell was tried.", "the_host": {"cells": "2 periodic cells with no surface, chosen from four or five for a low energy and no strong Bragg peak, though so small a cell can be partly ordered or demixed. Learned potentials quenched them from the melt (PET-MAD-S 1.6 at about 700 and 2000 K/ps), with springs to keep hot anions from pairing. The learned PET-MAD-S 1.6 annealed each briefly and kept whichever of 340 or more local disturbances, swaps of unlike atoms among them, lowered it, and r²SCAN relaxed it to about zero stress. Such a glass can still settle further, and a deposited film can be more porous, less pure or crystalline.", "atoms_in_a_cell": {"N": 60, "Ti": 60}, "in_r²SCAN_without_spin": {"density_g_cm3": 4.77, "one_cell's_rough_bulk_modulus_GPa": 200, "states_at_the_Fermi_level_per_eV_and_atom": 0.4, "mean_Bader_charges_e": {"N": -1.73, "Ti": 1.73}}}, "over_the_hops": {"on_Ti_sites": {"substitution_energy_eV": {"count": 4, "mean": {"r²SCAN": 2.92, "PBEsol": 3.1, "RPBE": 2.7}, "r²SCAN's_range": [2.3], "r²SCAN's_standard_error": 0.26, "methods'_agreement_beyond_0.05_eV": {"on_each_member's_sign": {"agree": 4, "disagree": 0}, "on_each_pair's_order": {"agree": 6, "disagree": 0}}}, "binding_to_the_vacancy_eV": {"count": 2, "mean": {"PBEsol": -0.31, "RPBE": -0.28}, "r²SCAN's_range": [-0.02], "r²SCAN's_standard_error": 0.33, "methods'_agreement_beyond_0.05_eV": {"on_each_member's_sign": {"agree": 1, "disagree": 0, "too_close_to_tell": 1}, "on_each_pair's_order": {"agree": 1, "disagree": 0}}}, "barrier_eV": {"count": 3, "mean": {"r²SCAN": 0.62, "RPBE": 0.51}, "r²SCAN's_range": [0.44, 0.95], "r²SCAN's_standard_error": 0.17, "methods'_agreement_beyond_0.05_eV": {"on_each_member's_sign": {"agree": 3, "disagree": 0}, "on_each_pair's_order": {"agree": 2, "disagree": 0, "too_close_to_tell": 1}}}, "activation_over_the_host's_own_atom_eV": {"count": 2, "mean": {"PBEsol": -0.74, "RPBE": -0.49}, "r²SCAN's_range": [-0.08], "r²SCAN's_standard_error": 0.49, "methods'_agreement_beyond_0.05_eV": {"on_each_member's_sign": {"agree": 1, "disagree": 0, "too_close_to_tell": 1}, "on_each_pair's_order": {"agree": 1, "disagree": 0}}}}}, "hops": [{"hop": 1, "cell": 1, "between_sites_of": "Ti", "no_barrier": "The guest hardly rests at its start, as its path rises by under 0.05 eV, on the band or in the single points.", "left_the_site": "With no vacancy beside it, the guest slid 1.0 Å off the site.", "no_binding": "The pair falls from its start with hardly any barrier, so that is no resting place.", "barrier_of_the_host's_own_atom_eV": {"r²SCAN": 0.94, "PBEsol": 0.95, "RPBE": 0.81}, "in_r²SCAN": {"with_no_vacancy": {"distance_from_the_site_Å": 1.0, "neighbours": {"N": {"count": 3, "shortest_Å": 1.96, "mean_Å": 2.03}, "Ti": {"count": 9, "shortest_Å": 2.53, "mean_Å": 2.93}}, "charge_e": -0.01, "volume_Å³": 17.0, "moment_μB": 0.0}, "at_the_start": {"neighbours": {"N": {"count": 5, "shortest_Å": 2.09, "mean_Å": 2.16}, "Ti": {"count": 6, "shortest_Å": 2.56, "mean_Å": 2.85}}, "charge_e": 0.54, "volume_Å³": 14.9, "moment_μB": 0.0}}}, {"hop": 2, "cell": 1, "between_sites_of": "Ti", "barrier_eV": {"r²SCAN": 0.95, "PBEsol": 0.83, "RPBE": 0.85}, "end_over_start_eV": {"r²SCAN": 0.43, "PBEsol": 0.4, "RPBE": 0.35}, "substitution_energy_eV": {"r²SCAN": 2.3, "PBEsol": 2.61, "RPBE": 2.13}, "binding_to_the_vacancy_eV": {"r²SCAN": -0.02, "PBEsol": -0.05, "RPBE": 0.03}, "activation_over_the_host's_own_atom_eV": {"r²SCAN": -0.08, "PBEsol": -0.27, "RPBE": 0.01}, "barrier_of_the_host's_own_atom_eV": {"PBEsol": 1.15, "RPBE": 0.8}, "vacancy's_formation_energy_with_no_guest_eV": {"r²SCAN": 2.95, "PBEsol": 3.41, "RPBE": 2.58}, "log10_of_the_hop's_rate_per_s": {"100 °C": {"r²SCAN": 0.0, "PBEsol": 1.7, "RPBE": 1.4, "spread": 1.7}, "400 °C": {"r²SCAN": 6.0, "PBEsol": 7.0, "RPBE": 6.8, "spread": 1.0}}, "in_r²SCAN": {"with_no_vacancy": {"distance_from_the_site_Å": 0.5, "neighbours": {"N": {"count": 3, "shortest_Å": 2.06, "mean_Å": 2.19}, "Ti": {"count": 9, "shortest_Å": 2.52, "mean_Å": 2.96}}, "charge_e": null, "moment_μB": 0.0}, "at_the_start": {"neighbours": {"N": {"count": 3, "shortest_Å": 2.05, "mean_Å": 2.17}, "Ti": {"count": 9, "shortest_Å": 2.5, "mean_Å": 3.0}}, "charge_e": -0.21, "volume_Å³": 19.5, "moment_μB": 0.0}, "at_the_top": {"neighbours": {"N": {"count": 3, "shortest_Å": 2.01, "mean_Å": 2.18}, "Ti": {"count": 8, "shortest_Å": 2.79, "mean_Å": 3.18}}, "charge_e": 0.03, "volume_Å³": 21.6, "moment_μB": 0.0}, "moving_most_across_the_top": "the guest", "at_the_end": {"neighbours": {"N": {"count": 3, "shortest_Å": 2.06, "mean_Å": 2.15}, "Ti": {"count": 9, "shortest_Å": 2.58, "mean_Å": 3.05}}, "charge_e": -0.05, "volume_Å³": 19.8, "moment_μB": 0.0}, "jump_Å": 3.38, "neighbours_left_behind": 11, "other_atoms_that_moved_over_1_Å": [], "band": [[0.0, 0.0], [0.1, 0.13], [1.1], [1.5, 0.45], [1.1, 0.98], [1.7, 0.75], [2.2, 0.85], [2.6, 0.79], [3.4, 0.43]], "other_bands'_tops_eV": ["1.12"], "moved_with_spin": false, "rise_in_the_cell's_pressure_from_start_to_top_GPa": -0.22, "estimated_change_at_a_relaxed_volume_eV": {"barrier": 0.01}}}, {"hop": 3, "cell": 2, "between_sites_of": "Ti", "barrier_eV": {"r²SCAN": 0.46, "PBEsol": 0.47, "RPBE": 0.34}, "end_over_start_eV": {"r²SCAN": 0.12, "PBEsol": 0.1, "RPBE": 0.09}, "substitution_energy_eV": {"PBEsol": 3.67, "RPBE": 3.32}, "binding_to_the_vacancy_eV": {"PBEsol": -0.57, "RPBE": -0.6}, "activation_over_the_host's_own_atom_eV": {"PBEsol": -1.22, "RPBE": -0.99}, "barrier_of_the_host's_own_atom_eV": {"r²SCAN": 2.2, "PBEsol": 2.25, "RPBE": 1.92}, "vacancy's_formation_energy_with_no_guest_eV": {"r²SCAN": 2.98, "PBEsol": 3.53, "RPBE": 2.64}, "log10_of_the_hop's_rate_per_s": {"100 °C": {"r²SCAN": 6.7, "PBEsol": 6.6, "RPBE": 8.4, "spread": 1.8}, "400 °C": {"r²SCAN": 9.7, "PBEsol": 9.7, "RPBE": 10.6, "spread": 0.9}}, "in_r²SCAN": {"with_no_vacancy": {"distance_from_the_site_Å": 0.4, "neighbours": {"N": {"count": 4, "shortest_Å": 2.03, "mean_Å": 2.1}, "Ti": {"count": 9, "shortest_Å": 2.68, "mean_Å": 3.12}}, "charge_e": 0.44, "volume_Å³": 15.5, "moment_μB": 0.0}, "at_the_start": {"neighbours": {"N": {"count": 5, "shortest_Å": 2.07, "mean_Å": 2.17}, "Ti": {"count": 10, "shortest_Å": 2.72, "mean_Å": 3.21}}, "charge_e": 0.57, "volume_Å³": 15.5, "moment_μB": 0.0}, "at_the_top": {"neighbours": {"N": {"count": 3, "shortest_Å": 2.02, "mean_Å": 2.03}, "Ti": {"count": 7, "shortest_Å": 2.85, "mean_Å": 2.98}}, "charge_e": 0.25, "volume_Å³": 18.6, "moment_μB": 0.0, "atoms_near": "N -1.47 -0.68 -1.21; N -0.21 1.91 0.63; N 0.98 -1.70 -0.56; N 0.70 -0.03 2.63; Ti 1.29 1.73 1.86; Ti 2.65 -1.06 0.09; Ti -0.71 -2.55 -1.17; Ti 0.64 2.68 -0.99; Ti -2.07 2.02 0.65; Ti -3.13 -0.40 -0.40; Ti -1.29 0.31 2.93; N -2.86 0.43 1.50; N 2.07 1.66 -2.07; N -1.59 -1.77 2.46; N 3.11 0.67 1.44"}, "moving_most_across_the_top": "the guest", "at_the_end": {"neighbours": {"N": {"count": 5, "shortest_Å": 2.04, "mean_Å": 2.15}, "Ti": {"count": 9, "shortest_Å": 2.72, "mean_Å": 2.98}}, "charge_e": 0.5, "volume_Å³": 14.1, "moment_μB": 0.0}, "jump_Å": 2.58, "neighbours_left_behind": 9, "other_atoms_that_moved_over_1_Å": [], "band": [[0.0, 0.0], [0.2, 0.2], [1.0, 0.06], [0.9, 0.17], [1.7], [2.5, 0.17], [2.6, 0.46], [2.6, 0.27]], "band's_warnings": ["neb_end_point"], "moved_with_spin": false, "rise_in_the_cell's_pressure_from_start_to_top_GPa": 1.07, "estimated_change_at_a_relaxed_volume_eV": {"barrier": -0.01}}}, {"hop": 4, "cell": 2, "between_sites_of": "Ti", "no_binding": "The guest's places with and without the vacancy are 1.2 Å apart, so the difference between two sites might count as binding.", "barrier_eV": {"r²SCAN": 0.44, "PBEsol": 0.54, "RPBE": 0.34}, "end_over_start_eV": {"r²SCAN": -0.71, "PBEsol": -0.62, "RPBE": -0.67}, "substitution_energy_eV": {"r²SCAN": 2.75, "PBEsol": 2.9, "RPBE": 2.55}, "barrier_of_the_host's_own_atom_eV": {"r²SCAN": 1.16, "PBEsol": 1.21}, "vacancy's_formation_energy_with_no_guest_eV": {"r²SCAN": 2.35, "PBEsol": 2.69, "RPBE": 1.91}, "log10_of_the_hop's_rate_per_s": {"100 °C": {"r²SCAN": 6.9, "PBEsol": 5.6, "RPBE": 8.3, "spread": 2.7}, "400 °C": {"r²SCAN": 9.8, "PBEsol": 9.1, "RPBE": 10.6, "spread": 1.5}}, "host_settled_by_eV": {"r²SCAN": 0.24}, "in_r²SCAN": {"with_no_vacancy": {"distance_from_the_site_Å": 0.6, "neighbours": {"N": {"count": 3, "shortest_Å": 2.07, "mean_Å": 2.11}, "Ti": {"count": 7, "shortest_Å": 2.56, "mean_Å": 2.85}}, "charge_e": -0.17, "volume_Å³": 19.8, "moment_μB": 0.0}, "at_the_start": {"neighbours": {"N": {"count": 4, "shortest_Å": 1.97, "mean_Å": 2.19}, "Ti": {"count": 6, "shortest_Å": 2.51, "mean_Å": 2.83}}, "charge_e": 0.01, "volume_Å³": 19.3, "moment_μB": 0.0, "cell's_moment_μB": 1.0}, "at_the_top": {"neighbours": {"N": {"count": 2, "shortest_Å": 1.89, "mean_Å": 1.93}, "Ti": {"count": 5, "shortest_Å": 2.44, "mean_Å": 2.98}}, "charge_e": -0.05, "volume_Å³": 21.0, "moment_μB": 0.0, "atoms_near": "N 0.51 1.59 0.90; N 0.57 -1.64 -0.93; Ti -1.58 -1.85 -0.14; Ti 0.15 0.99 2.69; N -1.18 -0.40 -2.62; N 2.96 -0.15 -0.13; Ti -0.78 2.96 0.50; Ti -2.85 0.24 1.32; N 0.69 -0.76 3.11; Ti 2.57 -1.70 -1.30; N 1.51 0.98 -2.84; N -1.17 2.84 -1.44; Ti -0.04 -2.06 -2.79; Ti 0.67 2.68 -2.12; Ti 2.09 2.54 1.23; Ti 0.64 -3.45 -0.20; N -0.90 -3.27 1.02; N -1.86 0.46 3.04"}, "moving_most_across_the_top": "the guest", "at_the_end": {"neighbours": {"N": {"count": 3, "shortest_Å": 2.01, "mean_Å": 2.14}, "Ti": {"count": 7, "shortest_Å": 2.41, "mean_Å": 2.94}}, "charge_e": -0.09, "volume_Å³": 18.2, "moment_μB": 0.0, "cell's_moment_μB": 0.3}, "jump_Å": 2.37, "neighbours_left_behind": 6, "other_atoms_that_moved_over_1_Å": [], "band": [[0.0, 0.0], [0.2, 0.08], [0.5, 0.21], [0.8, 0.28], [1.2, 0.37], [1.4, 0.38], [1.7, 0.26], [2.0, -0.34], [2.3, -0.75], [2.4, -0.81]], "other_bands'_tops_eV": ["0.39"], "moved_with_spin": false, "rise_in_the_cell's_pressure_from_start_to_top_GPa": 0.47, "estimated_change_at_a_relaxed_volume_eV": {"barrier": -0.02}}}], "run_times": ["r²SCAN relaxations and elastic bands in our DFT code, for a hop into a vacancy, 8 runs (119 atoms): 20 to 88 s each on one H200.", "searches for lower electronic states, and single points in r²SCAN, PBEsol and RPBE, in our DFT code, 15 runs (119 to 120 atoms): 33 to 145 s each on one H200.", "a search for paths on the learned potential PET-MAD-S 1.6, 4 runs (119 atoms): 1,113 to 1,231 s each on 4 vCPUs (AMD EPYC).", "r²SCAN relaxations in our DFT code, of a guest on the host's site, 4 runs (120 atoms): 134 to 217 s each on 8 vCPUs (AMD EPYC).", "r²SCAN relaxation of an element's crystal in our DFT code, 2 runs (1 to 2 atoms): 9 to 12 s each on 8 vCPUs (AMD EPYC).", "PBEsol relaxation of an element's crystal in our DFT code, 2 runs (1 to 2 atoms): 7 to 8 s each on 8 vCPUs (AMD EPYC).", "RPBE relaxation of an element's crystal in our DFT code, 2 runs (1 to 2 atoms): 8 to 9 s each on 8 vCPUs (AMD EPYC)."]}